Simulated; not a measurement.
{"material": "amorphous Nb₀.₅Y₀.₅O₁.₇₁N₀.₁₉ on AlGaAs₂", "family": "amorphous insulators on silicon, germanium and other cubic channels", "design": {"channel": "AlGaAs2", "host": "Y", "guest": "Nb", "share": 0.5, "nitrogen": 0.1}, "what": "one periodic stack of amorphous Nb₀.₅Y₀.₅O₁.₇₁N₀.₁₉ and AlGaAs₂(001), with two interfaces", "formula": "Al24Ga24Nb22Y22As40N10O85", "method": "A stack is periodic, with two abrupt interfaces on AlGaAs₂(001), and has no native oxide, interlayer, hydrogen or fixed charge. Both of the channel's faces end in Al and Ga. The insulator has just enough extra anions to take the electrons of the faces' cut bonds. The channel is an unstrained, ordered cell of eight atoms, and not a random alloy. The insulator was melted and quenched between the faces by the learned potential PET-MAD, with every mass set to 25 u, under restraints that keep the channel whole, its back bonds free of anions, the anions apart and the film unpolarised. Then r²SCAN relaxed it for up to about eight steps at one k-point, with the channel's inner planes held, and lined up the two sides by the potentials at their atoms. The insulator's edges are medians over 6 cells of the glass alone, which PET-MAD quenched and r²SCAN relaxed. They are from PBE0 with 1/ε∞ of exact exchange, in one snapshot of PET-MAD's zero-point and 300 K vibrations. The channel's edges are HSE06's at r²SCAN's lattice, with the valence edge raised as spin–orbit coupling raises r²SCAN's. The code is our DFT code, but for the channel's lattice and spin–orbit shift and the glass's ε∞, which are VASP's.", "check_against_measurements": {"summary": "This method failed its check, against internal photoemission from one group on 12 channels and photoemission from seven groups on silicon. Between channels, a change in the insulator's conduction edge over the channel's valence edge was 0.68 eV off (root mean square), where 0.5 was allowed and predicting no change gives 0.70. A change of insulator was 0.69 eV off for electrons, against 0.64, and 0.87 for holes, against 0.92. Without silica, both were about twice as far off as predicting no change. Against internal photoemission, the conduction edges of insulators other than silica lay 0.5 eV too low on silicon, on average, and 0.5 eV too high on germanium. Barriers for holes were 0.7 eV too high on average, and Al₂O₃'s and HfO₂'s on silicon 0.9 to 2.3 eV too high. Nine of the alloy channels weren't compared, SiGe among them. The channel's gap, which the barrier for electrons subtracts, is unchecked, as are the density, the permittivity and the bonds.", "properties": {}}, "caveats": ["The potential feels no long-range field, and it sets where the ions near the interface end up, and so the interface's dipole. Melting eight pairs again in r²SCAN moved their mean barriers by up to 0.7 eV, and the standard errors leave that out.", "A stack has a gap if r²SCAN gives it over 0.3 eV at its one k-point. The others are averaged in, and the mean is unsound if they are the majority.", "By our own rule, a cell is partly crystallised if its cations' strongest Bragg peak is over half a perfect crystal's. Glassy ones have 0.15 to 0.4 of it, and some lie between.", "The hybrid's gaps of these glasses can miss those of real films by about 2 eV either way. Silica's is 9.9 eV against a measured 8.9 (Afanas'ev and Stesmans, 2000)."], "this_stack": {"electron_barrier_ev": 0.137, "hole_barrier_ev": 2.731, "r2scan_gap_at_one_k_point_ev": 1.413}, "mean_of_all_stacks": {"electron_barrier_ev": 0.143, "hole_barrier_ev": 2.723, "percent_with_a_gap": 100.0}, "partly_crystallised": false, "strongest_bragg_peak_of_the_cations": 0.216, "mean_atom_of_the_channel_faces": {"bonds_to_insulator_anions": 2.0, "bonds_to_insulator_cations": 0.062, "bonds_along_the_face": 0.0, "share_with_under_four_bonds": 0.062}, "largest_force_left_ev_angstrom": 0.261, "quench_ps": 14.1, "structure_from_learned_potential": {"lattice_angstrom": [[11.347, 0.0, 0.0], [0.0, 11.347, 0.0], [0.0, 0.0, 31.827]], "sites_fractional": [["Al", 0.0371, 0.0087, 0.4605], ["Ga", 0.2231, 0.2406, 0.4385], ["Al", 0.975, 0.4515, 0.4535], ["Ga", 0.2903, 0.7765, 0.4525], ["Al", 0.4939, 0.9819, 0.4455], ["Ga", 0.7775, 0.2638, 0.4267], ["Al", 0.5031, 0.5182, 0.4511], ["Ga", 0.7152, 0.7217, 0.4514], ["As", 0.1161, 0.3828, 0.3989], ["As", 0.377, 0.1248, 0.4026], ["As", 0.1296, 0.8733, 0.4075], ["As", 0.379, 0.63, 0.4031], ["As", 0.6129, 0.3773, 0.4013], ["As", 0.8882, 0.1069, 0.3981], ["As", 0.6221, 0.8623, 0.3998], ["As", 0.8791, 0.6205, 0.4112], ["Al", 0.9976, 0.2471, 0.355], ["Ga", 0.2471, 0.9977, 0.3589], ["Al", 0.001, 0.7489, 0.3617], ["Ga", 0.2517, 0.5047, 0.3574], ["Al", 0.4975, 0.2475, 0.3563], ["Ga", 0.7482, 0.9947, 0.3566], ["Al", 0.4984, 0.747, 0.3552], ["Ga", 0.7516, 0.5043, 0.3595], ["As", 0.1246, 0.125, 0.312], ["As", 0.3754, 0.375, 0.312], ["As", 0.1246, 0.625, 0.312], ["As", 0.3754, 0.875, 0.312], ["As", 0.6246, 0.125, 0.312], ["As", 0.8754, 0.375, 0.312], ["As", 0.6246, 0.625, 0.312], ["As", 0.8754, 0.875, 0.312], ["Al", 0.0, 0.0, 0.2674], ["Ga", 0.25, 0.25, 0.2674], ["Al", 0.0, 0.5, 0.2674], ["Ga", 0.25, 0.75, 0.2674], ["Al", 0.5, 0.0, 0.2674], ["Ga", 0.75, 0.25, 0.2674], ["Al", 0.5, 0.5, 0.2674], ["Ga", 0.75, 0.75, 0.2674], ["As", 0.1246, 0.375, 0.2228], ["As", 0.3754, 0.125, 0.2228], ["As", 0.1246, 0.875, 0.2228], ["As", 0.3754, 0.625, 0.2228], ["As", 0.6246, 0.375, 0.2228], ["As", 0.8754, 0.125, 0.2228], ["As", 0.6246, 0.875, 0.2228], ["As", 0.8754, 0.625, 0.2228], ["Al", 0.0, 0.25, 0.1783], ["Ga", 0.25, 0.0, 0.1783], ["Al", 0.0, 0.75, 0.1783], ["Ga", 0.25, 0.5, 0.1783], ["Al", 0.5, 0.25, 0.1783], ["Ga", 0.75, 0.0, 0.1783], ["Al", 0.5, 0.75, 0.1783], ["Ga", 0.75, 0.5, 0.1783], ["As", 0.1246, 0.125, 0.1337], ["As", 0.3754, 0.375, 0.1337], ["As", 0.1246, 0.625, 0.1337], ["As", 0.3754, 0.875, 0.1337], ["As", 0.6246, 0.125, 0.1337], ["As", 0.8754, 0.375, 0.1337], ["As", 0.6246, 0.625, 0.1337], ["As", 0.8754, 0.875, 0.1337], ["Al", 0.0007, 0.0029, 0.0901], ["Ga", 0.2554, 0.2486, 0.0858], ["Al", 0.9994, 0.5019, 0.0874], ["Ga", 0.2412, 0.7605, 0.0892], ["Al", 0.4911, 0.0062, 0.0871], ["Ga", 0.7459, 0.2583, 0.0901], ["Al", 0.4953, 0.5, 0.0871], ["Ga", 0.753, 0.747, 0.0907], ["As", 0.1227, 0.3741, 0.0424], ["As", 0.3801, 0.1313, 0.0343], ["As", 0.121, 0.8883, 0.0418], ["As", 0.3607, 0.6341, 0.0461], ["As", 0.6258, 0.3754, 0.0413], ["As", 0.8882, 0.1455, 0.0499], ["As", 0.6238, 0.873, 0.0494], ["As", 0.8812, 0.6381, 0.0417], ["Al", 0.0104, 0.2443, 0.9948], ["Ga", 0.2106, 0.0383, 0.9929], ["Al", 0.9661, 0.8015, 0.9977], ["Ga", 0.2392, 0.5079, 0.0001], ["Al", 0.5555, 0.2219, 0.9894], ["Ga", 0.7605, 0.0115, 0.0171], ["Al", 0.5089, 0.7361, 0.005], ["Ga", 0.7334, 0.5337, 0.0016], ["O", 0.6997, 0.4293, 0.672], ["Y", 0.0379, 0.6622, 0.8919], ["O", 0.1484, 0.5551, 0.5854], ["O", 0.0011, 0.7744, 0.9454], ["O", 0.9919, 0.735, 0.5405], ["O", 0.9183, 0.3121, 0.959], ["Y", 0.3673, 0.2443, 0.6395], ["O", 0.7687, 0.9781, 0.763], ["Y", 0.1517, 0.0576, 0.731], ["O", 0.8223, 0.0727, 0.6307], ["O", 0.6921, 0.8893, 0.678], ["Y", 0.4874, 0.5337, 0.8296], ["O", 0.8908, 0.5525, 0.7308], ["Nb", 0.6772, 0.4847, 0.5224], ["O", 0.41, 0.4694, 0.4925], ["O", 0.9445, 0.4941, 0.8788], ["O", 0.8619, 0.9142, 0.9861], ["Y", 0.0406, 0.2176, 0.6316], ["Nb", 0.2115, 0.5234, 0.6444], ["Nb", 0.1349, 0.8033, 0.5341], ["O", 0.8973, 0.9975, 0.485], ["Y", 0.2169, 0.5032, 0.5235], ["Y", 0.2062, 0.1289, 0.528], ["O", 0.5282, 0.1571, 0.6122], ["O", 0.6933, 0.8747, 0.9172], ["O", 0.0886, 0.608, 0.6669], ["O", 0.4619, 0.7457, 0.6945], ["O", 0.2806, 0.6861, 0.9031], ["O", 0.0403, 0.9987, 0.8798], ["O", 0.9432, 0.7929, 0.658], ["O", 0.051, 0.2482, 0.8782], ["Y", 0.4687, 0.0114, 0.5775], ["O", 0.1661, 0.9023, 0.685], ["N", 0.2275, 0.6981, 0.5016], ["O", 0.0469, 0.4375, 0.5023], ["O", 0.766, 0.3213, 0.8718], ["O", 0.1876, 0.3568, 0.638], ["O", 0.8857, 0.3592, 0.7898], ["O", 0.331, 0.6427, 0.8076], ["Y", 0.714, 0.1928, 0.593], ["Y", 0.5469, 0.4947, 0.9352], ["Y", 0.5783, 0.8514, 0.7371], ["Y", 0.044, 0.7663, 0.716], ["O", 0.6199, 0.0545, 0.469], ["O", 0.2289, 0.975, 0.9389], ["O", 0.3315, 0.6459, 0.6234], ["O", 0.6169, 0.8567, 0.8114], ["Nb", 0.8278, 0.9173, 0.6497], ["N", 0.7159, 0.8295, 0.5019], ["O", 0.8524, 0.5561, 0.6206], ["Nb", 0.2749, 0.5292, 0.7526], ["Y", 0.5295, 0.5019, 0.7045], ["O", 0.5706, 0.6095, 0.6416], ["N", 0.6404, 0.58, 0.4744], ["Y", 0.4639, 0.232, 0.8807], ["O", 0.6722, 0.3987, 0.7538], ["N", 0.7505, 0.4932, 0.9435], ["O", 0.5386, 0.8183, 0.5863], ["O", 0.4667, 0.8332, 0.9638], ["Y", 0.6952, 0.7456, 0.8621], ["O", 0.8875, 0.7771, 0.8689], ["O", 0.988, 0.0901, 0.7755], ["O", 0.3788, 0.9038, 0.6321], ["Nb", 0.242, 0.7857, 0.8011], ["O", 0.1446, 0.5362, 0.9503], ["O", 0.1728, 0.8301, 0.592], ["Nb", 0.6983, 0.5127, 0.6209], ["Nb", 0.4285, 0.3078, 0.5212], ["O", 0.269, 0.2973, 0.494], ["O", 0.2956, 0.1105, 0.7735], ["O", 0.5931, 0.3361, 0.51], ["O", 0.5351, 0.291, 0.9407], ["Nb", 0.6793, 0.0298, 0.8129], ["O", 0.6563, 0.3897, 0.5848], ["O", 0.1723, 0.4184, 0.774], ["Nb", 0.1346, 0.1256, 0.9046], ["N", 0.1062, 0.1483, 0.9649], ["O", 0.6706, 0.0157, 0.5574], ["O", 0.1215, 0.8911, 0.7692], ["O", 0.4756, 0.3091, 0.6918], ["O", 0.8163, 0.1901, 0.5291], ["O", 0.3812, 0.8694, 0.7616], ["O", 0.1233, 0.9532, 0.5075], ["Nb", 0.8691, 0.0935, 0.7344], ["O", 0.7431, 0.1923, 0.7146], ["O", 0.4815, 0.0256, 0.9129], ["O", 0.8899, 0.3077, 0.5952], ["Nb", 0.6833, 0.7783, 0.5594], ["Y", 0.0509, 0.3794, 0.829], ["Nb", 0.202, 0.9707, 0.6322], ["Y", 0.5707, 0.2289, 0.7432], ["O", 0.8916, 0.7639, 0.7728], ["O", 0.874, 0.3379, 0.4645], ["O", 0.3947, 0.892, 0.4714], ["N", 0.3138, 0.5109, 0.6942], ["O", 0.5627, 0.3506, 0.8295], ["O", 0.5423, 0.0376, 0.7573], ["N", 0.314, 0.9062, 0.8375], ["Y", 0.9748, 0.9072, 0.818], ["Y", 0.841, 0.369, 0.7165], ["O", 0.8355, 0.4629, 0.5309], ["O", 0.5186, 0.0836, 0.8347], ["O", 0.4024, 0.4371, 0.8825], ["O", 0.0714, 0.2416, 0.555], ["O", 0.7976, 0.9949, 0.8507], ["Y", 0.3416, 0.8698, 0.9066], ["Nb", 0.4472, 0.7482, 0.638], ["O", 0.4158, 0.1407, 0.5231], ["O", 0.9716, 0.2174, 0.7], ["O", 0.372, 0.3542, 0.5722], ["O", 0.1865, 0.6755, 0.7492], ["Nb", 0.7287, 0.3805, 0.8143], ["Nb", 0.9274, 0.3113, 0.5363], ["Y", 0.9907, 0.6741, 0.6068], ["O", 0.2234, 0.1225, 0.6686], ["O", 0.2833, 0.1723, 0.885], ["Nb", 0.2695, 0.526, 0.9089], ["O", 0.2873, 0.0819, 0.5907], ["O", 0.1657, 0.5011, 0.8644], ["O", 0.9305, 0.9753, 0.7007], ["Nb", 0.8527, 0.3971, 0.9148], ["O", 0.4365, 0.4828, 0.765], ["O", 0.1145, 0.1418, 0.4645], ["Nb", 0.7926, 0.6323, 0.7664], ["Y", 0.8907, 0.92, 0.9166], ["O", 0.6559, 0.6663, 0.7371], ["O", 0.5954, 0.6221, 0.9869], ["O", 0.0602, 0.0324, 0.6145], ["Nb", 0.5822, 0.9571, 0.9492], ["O", 0.1109, 0.7602, 0.8367], ["Nb", 0.7414, 0.0015, 0.5033], ["O", 0.3625, 0.4832, 0.9612], ["N", 0.6466, 0.0858, 0.9798], ["N", 0.7266, 0.5565, 0.8178], ["Nb", 0.3984, 0.0039, 0.7971], ["N", 0.6671, 0.6166, 0.5628], ["O", 0.5586, 0.6302, 0.8838], ["O", 0.8043, 0.8244, 0.5965], ["O", 0.7102, 0.1887, 0.7985]]}, "structure_after_r2scan": {"lattice_angstrom": [[11.347, 0.0, 0.0], [0.0, 11.347, 0.0], [0.0, 0.0, 31.827]], "sites_fractional": [["Al", 0.0358, 0.0053, 0.4582], ["Ga", 0.2225, 0.2388, 0.4375], ["Al", 0.9761, 0.4491, 0.4513], ["Ga", 0.2897, 0.7767, 0.4533], ["Al", 0.4927, 0.9797, 0.4451], ["Ga", 0.7731, 0.256, 0.4271], ["Al", 0.5005, 0.5164, 0.4514], ["Ga", 0.713, 0.7207, 0.4518], ["As", 0.1181, 0.382, 0.3979], ["As", 0.3767, 0.1238, 0.4026], ["As", 0.1313, 0.8699, 0.407], ["As", 0.3774, 0.6295, 0.4036], ["As", 0.613, 0.3756, 0.4023], ["As", 0.8874, 0.1054, 0.3971], ["As", 0.6218, 0.86, 0.3997], ["As", 0.8773, 0.6191, 0.4115], ["Al", 0.9973, 0.2471, 0.3547], ["Ga", 0.2469, 0.9966, 0.3585], ["Al", 0.0006, 0.7475, 0.3614], ["Ga", 0.2529, 0.5054, 0.3569], ["Al", 0.4976, 0.2471, 0.3562], ["Ga", 0.7466, 0.9935, 0.3562], ["Al", 0.4969, 0.7454, 0.3553], ["Ga", 0.7508, 0.5031, 0.3595], ["As", 0.1246, 0.125, 0.312], ["As", 0.3754, 0.375, 0.312], ["As", 0.1246, 0.625, 0.312], ["As", 0.3754, 0.875, 0.312], ["As", 0.6246, 0.125, 0.312], ["As", 0.8754, 0.375, 0.312], ["As", 0.6246, 0.625, 0.312], ["As", 0.8754, 0.875, 0.312], ["Al", 0.0, 0.0, 0.2674], ["Ga", 0.25, 0.25, 0.2674], ["Al", 0.0, 0.5, 0.2674], ["Ga", 0.25, 0.75, 0.2674], ["Al", 0.5, 0.0, 0.2674], ["Ga", 0.75, 0.25, 0.2674], ["Al", 0.5, 0.5, 0.2674], ["Ga", 0.75, 0.75, 0.2674], ["As", 0.1246, 0.375, 0.2228], ["As", 0.3754, 0.125, 0.2228], ["As", 0.1246, 0.875, 0.2228], ["As", 0.3754, 0.625, 0.2228], ["As", 0.6246, 0.375, 0.2228], ["As", 0.8754, 0.125, 0.2228], ["As", 0.6246, 0.875, 0.2228], ["As", 0.8754, 0.625, 0.2228], ["Al", 0.0, 0.25, 0.1783], ["Ga", 0.25, 0.0, 0.1783], ["Al", 0.0, 0.75, 0.1783], ["Ga", 0.25, 0.5, 0.1783], ["Al", 0.5, 0.25, 0.1783], ["Ga", 0.75, 0.0, 0.1783], ["Al", 0.5, 0.75, 0.1783], ["Ga", 0.75, 0.5, 0.1783], ["As", 0.1246, 0.125, 0.1337], ["As", 0.3754, 0.375, 0.1337], ["As", 0.1246, 0.625, 0.1337], ["As", 0.3754, 0.875, 0.1337], ["As", 0.6246, 0.125, 0.1337], ["As", 0.8754, 0.375, 0.1337], ["As", 0.6246, 0.625, 0.1337], ["As", 0.8754, 0.875, 0.1337], ["Al", 0.0025, 0.0009, 0.0898], ["Ga", 0.2556, 0.2475, 0.0857], ["Al", 0.0014, 0.4995, 0.0875], ["Ga", 0.2429, 0.7585, 0.0896], ["Al", 0.492, 0.0049, 0.0868], ["Ga", 0.7473, 0.2567, 0.0901], ["Al", 0.4967, 0.4975, 0.087], ["Ga", 0.7537, 0.7464, 0.0913], ["As", 0.1212, 0.3694, 0.0414], ["As", 0.3808, 0.1299, 0.0337], ["As", 0.1247, 0.8853, 0.0417], ["As", 0.3603, 0.6291, 0.0465], ["As", 0.6265, 0.3716, 0.0407], ["As", 0.8888, 0.1431, 0.0496], ["As", 0.6242, 0.8695, 0.0493], ["As", 0.8824, 0.6365, 0.0431], ["Al", 0.0077, 0.2386, 0.9929], ["Ga", 0.212, 0.0346, 0.9925], ["Al", 0.9696, 0.7954, 0.9991], ["Ga", 0.244, 0.5003, 0.9998], ["Al", 0.5573, 0.2159, 0.9886], ["Ga", 0.7631, 0.0072, 0.0168], ["Al", 0.5089, 0.7298, 0.0062], ["Ga", 0.7341, 0.5331, 0.0037], ["O", 0.6957, 0.4134, 0.6683], ["Y", 0.0425, 0.6484, 0.8941], ["O", 0.1434, 0.5436, 0.5847], ["O", 0.0036, 0.7626, 0.947], ["O", 0.987, 0.7218, 0.5395], ["O", 0.9101, 0.298, 0.9569], ["Y", 0.3746, 0.2335, 0.6408], ["O", 0.8487, 0.004, 0.7768], ["Y", 0.2232, 0.0259, 0.736], ["O", 0.826, 0.0775, 0.6275], ["O", 0.699, 0.8937, 0.6772], ["Y", 0.4915, 0.5285, 0.8284], ["O", 0.8925, 0.5493, 0.7314], ["Nb", 0.6753, 0.4847, 0.5222], ["O", 0.4071, 0.4672, 0.4926], ["O", 0.9488, 0.4808, 0.878], ["O", 0.8688, 0.9104, 0.9872], ["Y", 0.0264, 0.22, 0.6237], ["Nb", 0.2107, 0.51, 0.6419], ["Nb", 0.1256, 0.7987, 0.5332], ["O", 0.8958, 0.9868, 0.4815], ["Y", 0.2163, 0.5016, 0.5222], ["Y", 0.2096, 0.1197, 0.5255], ["O", 0.5288, 0.1482, 0.6105], ["O", 0.6967, 0.8598, 0.9213], ["O", 0.0951, 0.6018, 0.6659], ["O", 0.4552, 0.7442, 0.6887], ["O", 0.2784, 0.6768, 0.9039], ["O", 0.042, 0.9893, 0.8795], ["O", 0.9412, 0.7891, 0.6598], ["O", 0.054, 0.2343, 0.8756], ["Y", 0.4675, 0.003, 0.5748], ["O", 0.1742, 0.8867, 0.6851], ["N", 0.2248, 0.6962, 0.502], ["O", 0.0473, 0.4307, 0.5005], ["O", 0.7378, 0.3395, 0.8748], ["O", 0.1855, 0.3427, 0.6363], ["O", 0.8855, 0.3569, 0.7922], ["O", 0.3353, 0.6376, 0.8075], ["Y", 0.711, 0.1889, 0.5884], ["Y", 0.5548, 0.4904, 0.9347], ["Y", 0.5737, 0.8436, 0.731], ["Y", 0.0466, 0.7615, 0.7162], ["O", 0.6208, 0.0525, 0.4672], ["O", 0.2278, 0.9674, 0.9389], ["O", 0.3384, 0.6205, 0.6176], ["O", 0.6145, 0.8561, 0.8081], ["Nb", 0.8349, 0.9225, 0.6492], ["N", 0.7155, 0.8284, 0.5015], ["O", 0.8596, 0.5471, 0.6253], ["Nb", 0.2792, 0.5256, 0.7498], ["Y", 0.5309, 0.4847, 0.7022], ["O", 0.5765, 0.6033, 0.6411], ["N", 0.6346, 0.5819, 0.475], ["Y", 0.4704, 0.2262, 0.8793], ["O", 0.6742, 0.3981, 0.7527], ["N", 0.7624, 0.5, 0.9455], ["O", 0.5461, 0.8111, 0.5858], ["O", 0.4636, 0.8253, 0.9653], ["Y", 0.6968, 0.7477, 0.8615], ["O", 0.8939, 0.763, 0.8696], ["O", 0.0619, 0.1259, 0.7585], ["O", 0.3713, 0.8843, 0.6242], ["Nb", 0.2462, 0.7777, 0.8025], ["O", 0.1478, 0.5204, 0.9494], ["O", 0.1574, 0.8231, 0.5918], ["Nb", 0.7044, 0.5101, 0.6194], ["Nb", 0.4277, 0.3037, 0.521], ["O", 0.269, 0.2927, 0.4937], ["O", 0.3579, 0.1088, 0.78], ["O", 0.591, 0.3348, 0.5091], ["O", 0.5386, 0.2857, 0.9401], ["Nb", 0.7072, 0.0276, 0.8108], ["O", 0.6555, 0.3899, 0.5827], ["O", 0.1797, 0.4176, 0.774], ["Nb", 0.1384, 0.1172, 0.9041], ["N", 0.1067, 0.144, 0.9639], ["O", 0.67, 0.0091, 0.5562], ["O", 0.1251, 0.883, 0.7715], ["O", 0.4832, 0.2923, 0.6952], ["O", 0.8113, 0.1775, 0.5233], ["O", 0.3841, 0.8787, 0.7573], ["O", 0.1185, 0.9484, 0.5064], ["Nb", 0.9181, 0.1114, 0.7305], ["O", 0.7679, 0.1888, 0.7272], ["O", 0.484, 0.0118, 0.9142], ["O", 0.8825, 0.307, 0.5866], ["Nb", 0.6947, 0.7813, 0.5594], ["Y", 0.0577, 0.3692, 0.8277], ["Nb", 0.2077, 0.9629, 0.6333], ["Y", 0.5726, 0.2237, 0.751], ["O", 0.8868, 0.7593, 0.7726], ["O", 0.8842, 0.3259, 0.4618], ["O", 0.3933, 0.8931, 0.4728], ["N", 0.3157, 0.4975, 0.6914], ["O", 0.556, 0.3396, 0.821], ["O", 0.5856, 0.0262, 0.7585], ["N", 0.3328, 0.8904, 0.8381], ["Y", 0.9736, 0.8898, 0.8199], ["Y", 0.8356, 0.3712, 0.7129], ["O", 0.8317, 0.4542, 0.5236], ["O", 0.5441, 0.0731, 0.8388], ["O", 0.4121, 0.4303, 0.8821], ["O", 0.0648, 0.2276, 0.5501], ["O", 0.7928, 0.9664, 0.8557], ["Y", 0.3438, 0.8589, 0.9092], ["Nb", 0.4464, 0.7322, 0.6324], ["O", 0.4179, 0.1359, 0.5223], ["O", 0.9633, 0.2381, 0.6891], ["O", 0.3769, 0.3476, 0.5727], ["O", 0.195, 0.6733, 0.7483], ["Nb", 0.7299, 0.3789, 0.8145], ["Nb", 0.9268, 0.3019, 0.5285], ["Y", 0.9917, 0.6726, 0.6076], ["O", 0.2701, 0.0919, 0.6722], ["O", 0.2891, 0.1645, 0.8862], ["Nb", 0.2756, 0.5156, 0.9088], ["O", 0.2844, 0.074, 0.5892], ["O", 0.172, 0.4869, 0.8647], ["O", 0.9367, 0.9797, 0.6975], ["Nb", 0.8492, 0.3955, 0.9152], ["O", 0.4407, 0.4888, 0.7623], ["O", 0.1164, 0.1366, 0.4628], ["Nb", 0.7881, 0.6282, 0.7652], ["Y", 0.8947, 0.9083, 0.9181], ["O", 0.6541, 0.6638, 0.7344], ["O", 0.5951, 0.6163, 0.9876], ["O", 0.0654, 0.0329, 0.6206], ["Nb", 0.5847, 0.947, 0.9513], ["O", 0.1186, 0.7473, 0.8379], ["Nb", 0.7431, 0.004, 0.5016], ["O", 0.3687, 0.4773, 0.961], ["N", 0.6487, 0.081, 0.9794], ["N", 0.7223, 0.5564, 0.8171], ["Nb", 0.4382, 0.9825, 0.8034], ["N", 0.6868, 0.6173, 0.5633], ["O", 0.5604, 0.6284, 0.8832], ["O", 0.8173, 0.8315, 0.5954], ["O", 0.7193, 0.1891, 0.8072]]}, "definitions": "The barrier for holes is the channel's valence edge less the insulator's, and that for electrons is the insulator's conduction edge less the channel's. By our own rule, the glass's valence edge passes over one filled level for every 20 anions, which in oxides usually puts it 0.2 to 0.7 eV under the highest, and with nitrogen can put it further. Its conduction edge passes over up to as many empty levels that are spread over fewer than ten atoms.", "run_times": ["r²SCAN and HSE06 on the channel's crystal in our DFT code (8 atoms): 41 s on 16 vCPUs (AMD EPYC).", "melt, quench and vibrations of the glass with PET-MAD, 6 runs (99 atoms): 1,656 to 3,267 s each on 4 vCPUs (AMD EPYC).", "r²SCAN relaxation of the glass in our DFT code, 6 runs (99 atoms): 288 to 817 s each on 16 vCPUs (AMD EPYC, Intel Xeon).", "levels of the glass in our DFT code, once with HSE06 and twice with dielectric-dependent PBE0, 6 runs (99 atoms): 209 to 540 s each on 16 vCPUs (AMD EPYC, Intel Xeon).", "melt and quench of the insulator on the channel with PET-MAD, 10 runs (227 atoms): 966 to 1,343 s each on 16 vCPUs (AMD EPYC).", "r²SCAN relaxation of the stack in our DFT code, 10 runs (227 atoms): 185 to 435 s each on 16 vCPUs (AMD EPYC, Intel Xeon)."]}